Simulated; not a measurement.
{"series": "Core levels of the products of the adsorption of ethyl compounds, EtX, on dried amorphous SiO₂, with strained, exposed Si and 1.4 free OH per nm²", "what_changes": "the head group X", "about": "These values are gathered from the members' own records, and the series may have further members that aren't given here. A pair of members is compared in the methods that have both. The methods disagree on it if two put it in opposite orders, each by more than any stated margin, and it's otherwise too close to tell if one is within that margin. Signs are counted likewise. A percentage is null where the mean size is within the margin. Agreement between methods doesn't show that they're right.", "quantities": [{"quantity": "shift of the named atom's line from the free molecule's, in eV", "methods_and_checks": ["Plane-wave PAW DFT in VASP 6.6.1, as the difference of total energies with and without a core hole, corrected on a surface for the hole's periodic images. Each functional takes the same structure, which r²SCAN+rVV10 in our DFT code relaxed, mostly from a learned potential's proposal. Each element's binding energies are tied to one measured line, so the functionals' agreement on their size shows little, and it's their changes between members that test them. The runs have a frozen core, and on our test molecules r²SCAN's 2p shifts of Al, Si, P and S were on average 6 to 7% larger than all-electron PySCF's, by up to 0.6 eV, and some metals' were off by as large a share or more. A small shift whose initial- and final-state parts nearly cancel can be off by a larger one. A member with unlike atoms of an element gives the sort that its note names. Unless the quantity names an element, that atom can be of another element from one member to the next, as the one that binds comes first. Outside metals each face has its own zero, its vacuum level, so a change of binding energy between faces includes that of their potentials, and spectra wouldn't show it as it stands. Members can differ in their site and coverage, and their own records have the known errors."], "members": [{"member": "EtSH", "note": "2p3/2 of S in C2H5S, bonded to C, and to Si of the surface; counted from free EtSH's S bonded to H and C; its sort is unchecked against measurements", "r²SCAN": -0.95, "HSE06": -0.92, "PBEsol": -0.9}, {"member": "EtCOOH", "note": "1s of O in C3H5O2, bonded to C, and to Si of the surface; counted from free EtCOOH's O bonded to C; its sort is unchecked against measurements", "HSE06": 1.03, "PBEsol": 0.95}]}, {"quantity": "C 1s binding energy from the clean face's vacuum level, in eV", "methods_and_checks": ["Plane-wave PAW DFT in VASP 6.6.1, as the difference of total energies with and without a core hole, corrected on a surface for the hole's periodic images. Each functional takes the same structure, which r²SCAN+rVV10 in our DFT code relaxed, mostly from a learned potential's proposal. Each element's binding energies are tied to one measured line, so the functionals' agreement on their size shows little, and it's their changes between members that test them. The runs have a frozen core, and on our test molecules r²SCAN's 2p shifts of Al, Si, P and S were on average 6 to 7% larger than all-electron PySCF's, by up to 0.6 eV, and some metals' were off by as large a share or more. A small shift whose initial- and final-state parts nearly cancel can be off by a larger one. A member with unlike atoms of an element gives the sort that its note names. Unless the quantity names an element, that atom can be of another element from one member to the next, as the one that binds comes first. Outside metals each face has its own zero, its vacuum level, so a change of binding energy between faces includes that of their potentials, and spectra wouldn't show it as it stands. Members can differ in their site and coverage, and their own records have the known errors."], "members": [{"member": "EtSH", "note": "1s of C in C2H5S, bonded to 2 H, C and S; its sort is unchecked against measurements", "r²SCAN": 290.85, "HSE06": 290.89, "PBEsol": 290.87}, {"member": "EtCOOH", "note": "1s of C in C3H5O2, bonded to 2 O and C; its own record has a doubt; its sort is unchecked against measurements. Its energy was slow to settle, probably as electrons drifted into a level that the hole pulls down, so every functional's value may include some or all of that transfer.", "HSE06": 295.22, "PBEsol": 294.81}]}, {"quantity": "shift from the substrate's own line, of a surface atom that the species has changed, in eV", "methods_and_checks": ["Plane-wave PAW DFT in VASP 6.6.1, as the difference of total energies with and without a core hole, corrected on a surface for the hole's periodic images. Each functional takes the same structure, which r²SCAN+rVV10 in our DFT code relaxed, mostly from a learned potential's proposal. Each element's binding energies are tied to one measured line, so the functionals' agreement on their size shows little, and it's their changes between members that test them. The runs have a frozen core, and on our test molecules r²SCAN's 2p shifts of Al, Si, P and S were on average 6 to 7% larger than all-electron PySCF's, by up to 0.6 eV, and some metals' were off by as large a share or more. A small shift whose initial- and final-state parts nearly cancel can be off by a larger one. A member with unlike atoms of an element gives the sort that its note names. Unless the quantity names an element, that atom can be of another element from one member to the next, as the one that binds comes first. Outside metals each face has its own zero, its vacuum level, so a change of binding energy between faces includes that of their potentials, and spectra wouldn't show it as it stands. Members can differ in their site and coverage, and their own records have the known errors."], "members": [{"member": "EtSH", "note": "2p3/2 of surface Si bonded to 3 O, and to S of the species; its sort is unchecked against measurements", "r²SCAN": -0.4, "HSE06": -0.37, "PBEsol": -0.34}, {"member": "EtCOOH", "note": "2p3/2 of surface Si bonded to 3 O, and to O of the species; its sort is unchecked against measurements", "r²SCAN": 0.73, "HSE06": 0.76, "PBEsol": 0.72}], "agreement": {"margin": 0.1, "all methods": {"on_each_member's_sign": {"agree": 2, "disagree": 0}, "on_each_pair's_order": {"agree": 1, "disagree": 0}}, "HSE06 against r²SCAN": {"on_each_member's_sign": {"agree": 2, "disagree": 0}, "on_each_pair's_order": {"agree": 1, "disagree": 0}, "mean_difference": 0.03, "mean_absolute_difference_as_percent_of_the_mean_size": 5.3, "mean_absolute_difference_in_changes_between_members_as_percent_of_their_mean_size": 0.0}, "PBEsol against r²SCAN": {"on_each_member's_sign": {"agree": 2, "disagree": 0}, "on_each_pair's_order": {"agree": 1, "disagree": 0}, "mean_difference": 0.025, "mean_absolute_difference_as_percent_of_the_mean_size": 6.2, "mean_absolute_difference_in_changes_between_members_as_percent_of_their_mean_size": 6.2}}}]}